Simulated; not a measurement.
{"formula": "Na2ZrSi4O11", "space_group": "C2/c", "property": "orbital make-up of the electronic states", "method": {"name": "r²SCAN, with Löwdin's projections of the states", "program": "our DFT code", "known_error": "In our tests on 61 crystals, our DFT code and VASP agreed within 0.05 eV on a centre and 1 point on a share nine times in ten, but another choice of orbitals often changes a share by 10 to 60% of itself, and typically moves a centre by 0.1 eV, or by 0.3 for an early metal's d and 0.7 for a metal's p."}, "notes": ["Our DFT code projects the states on free atoms' orbitals, made orthogonal by Löwdin's method, and our own script averages over energy, so counts and shares are approximate.", "A shell's centre is the mean energy of the middle 80% of its filled states, over all its element's atoms, and its marks are the means around their 10% and 90% points. Its count includes its share of the bonds, so a formally empty shell has one too.", "What a shell has below the lowest energy that is counted, as in the 2s bands of N, O and F, is left out, so its count can be short.", "Energies are from the valence-band top, and states are counted down to −12 eV. A shell may have gaps between its marks, so its centre is a mean and needn't be a level. Weight in a distant band can pull a mark far out, and the centre too.", "The shares of the highest filled and the lowest empty state are means over any states that are degenerate with them. Those within 0.3 eV can differ, since a flatter band nearby can outweigh that state.", "The remaining notes are on the crystal's structure and ground state.", "The gap in r²SCAN is typically 20 to 30% too narrow, by our tests."], "caution": "Some of these results are doubtful; see the notes after them.", "structure": {"cell": {"a": 11.061, "b": 10.128, "c": 8.582, "beta": 100.43}, "sites": [["Na", "4e", 0, 0.5752, 0.25], ["Na", "4e", 0, 0.8928, 0.25], ["Zr", "4c", 0.25, 0.25, 0], ["Si", "8f", 0.0503, 0.2837, 0.4279], ["Si", "8f", 0.2356, 0.0711, 0.3607], ["O", "4e", 0, 0.3402, 0.25], ["O", "8f", 0.0553, 0.2691, 0.9678], ["O", "8f", 0.1162, 0.1419, 0.4162], ["O", "8f", 0.1428, 0.4, 0.5043], ["O", "8f", 0.2102, 0.0845, 0.8528], ["O", "8f", 0.2393, 0.3665, 0.8019]], "relaxed_in": "r²SCAN", "starting_structure": "a measured one from the Crystallography Open Database"}, "values": {"filled_shells": {"Zr 4d": {"electrons_per_atom": 1.7, "centre_eV": -3.18, "lower_mark_eV": -5.1, "upper_mark_eV": -1.3}, "Si 3p": {"electrons_per_atom": 0.9, "centre_eV": -4.53, "lower_mark_eV": -7.1, "upper_mark_eV": -1.9}, "O 2p": {"electrons_per_atom": 5.2, "centre_eV": -2.61, "lower_mark_eV": -6.1, "upper_mark_eV": -0.6}}, "shares_within_0.3_eV_of_the_valence_band_top_percent": {"O 2p": 97, "Si 3p": 1, "Zr 4d": 1, "the rest": 2}, "shares_within_0.3_eV_of_the_conduction_band_bottom_percent": {"Zr 4d": 37, "O 2p": 5, "Si 3p": 3, "the rest": 55}, "shares_of_the_highest_filled_state_percent": {"O 2p": 96, "Si 3p": 1, "Zr 4d": 1, "the rest": 2}, "shares_of_the_lowest_empty_state_percent": {"Zr 4d": 17, "Si 3p": 2, "O 2p": 1, "the rest": 80}}, "ground_state": {"method": "r²SCAN", "program": "our DFT code", "energy_above_hull_meV_per_atom": 0, "magnetic_order": "none"}, "notes_on_the_results": {"notes": ["The rest of the states lies in shells that aren't named, such as most elements' outer s, or in no orbital, as between the atoms. At the conduction-band bottom it is so large that the named shells are a poor description. Most metals' empty p shells aren't projected on, so their neighbours' counts and shares take in part of that weight."]}, "run_times": {"this_property": ["Our DFT code, r²SCAN single point with density of states (36 atoms, 48 k-points, 448-point k-mesh for the density of states): 67 s on 16 vCPUs (AMD EPYC)."]}}